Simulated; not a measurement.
{"formula": "Sr2MgSe3", "space_group": "Pnma", "property": "Bader charges", "method": {"name": "r²SCAN+rVV10, with Bader's analysis of the density", "program": "our DFT code", "known_error": "In our tests on over 100 crystals, our DFT code's and VASP's mean charges of an element differed by 0.01 e in the median, and by about 0.3 e at most, in perchlorates, where our DFT code's match a calculation with all the electrons."}, "notes": ["Sites are numbered by element in the order of the structure's list, and are given only where an element's atoms differ by 0.05 e or more.", "A Bader charge is not an oxidation state: in a salt it's usually smaller, and in an alloy it also counts how the atoms share the space.", "Our own script averages the atoms' charges, and gives any maximum of the density on a bond between two like atoms of a non-metal or metalloid to those atoms.", "The remaining notes are on the crystal's structure and ground state.", "The gap in r²SCAN+rVV10 is typically 20 to 30% too narrow, by our tests."], "values": {"mean_charges_e": {"Sr": 1.52, "Mg": 1.64, "Se": -1.56}, "charges_of_unlike_sites_e": {"Se1": -1.6, "Se2": -1.55, "Se3": -1.54}, "mean_basin_volumes_Å3": {"Sr": 19.8, "Mg": 6.3, "Se": 39.5}}, "structure": {"cell": {"a": 8.917, "b": 4.284, "c": 17.207}, "sites": [["Sr", "4c", 0.0823, 0.25, 0.2161], ["Sr", "4c", 0.2276, 0.25, 0.9564], ["Mg", "4c", 0.1161, 0.25, 0.6293], ["Se", "4c", 0.0272, 0.25, 0.404], ["Se", "4c", 0.1787, 0.25, 0.774], ["Se", "4c", 0.3768, 0.25, 0.5724]], "relaxed_in": "r²SCAN+rVV10", "starting_structure": "a calculated one from the Alexandria database"}, "ground_state": {"method": "r²SCAN+rVV10", "program": "our DFT code", "energy_above_hull_meV_per_atom": 55, "magnetic_order": "none"}, "run_times": {"this_property": ["Our DFT code, r²SCAN+rVV10 single point with Bader charges (24 atoms, 72 k-points): 24 s on 16 vCPUs (AMD EPYC)."]}}